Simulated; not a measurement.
{"formula": "CuFeI2Cl2", "space_group": "C2", "property": "band gap", "method": {"name": "HSE06, without phonons or spin–orbit coupling, but for the values that name the coupling", "program": "dft", "known_error": "In our tests on 44 magnetic insulators of 3d metals, HSE06 missed the measured gap, mostly an edge of absorption, by 0.7 eV on average, and was usually too wide."}, "notes": ["Whether the gap is direct is judged in the zone of the magnetic cell, which is twice as large as the crystal's primitive cell and folds its bands.", "That is with the moments along c, and is only an estimate, since a magnet's band edges may be other states in the two methods.", "The remaining notes are on the crystal's structure and ground state.", "r²SCAN binds monovalent Cu in halides too weakly against divalent Cu and the metal, by 0.3 to 0.5 eV for each Cu atom in our tests against measurement. So it makes the real CuCl, CuBr and CuI unstable, and halides with less Cu too stable.", "r²SCAN+U+rVV10 can choose the wrong magnetic order, or give one to a crystal that really has none."], "structure": {"cell": {"a": 8.336, "b": 10.579, "c": 5.733, "beta": 134.14}, "sites": [["Cu", "2a", 0, 0, 0], ["Fe", "2b", 0, 0.2263, 0.5], ["I", "4c", 0.2479, 0.366, 1.0093], ["Cl", "4c", 0.2161, 0.1152, 0.4748]], "relaxed_in": "r²SCAN+U+rVV10 (U = 2.5 eV on Fe)", "starting_structure": "a calculated one from the Open Quantum Materials Database"}, "values": {"band_gap_eV": 1.79, "gap_type": "indirect", "least_direct_gap_eV": 1.89, "band_gap_with_spin_orbit_eV": 1.71, "sizes_of_the_largest_moments_within_atomic_spheres_μB": {"Fe": 3.82, "I": 0.13, "Cl": 0.12}}, "ground_state": {"method": "r²SCAN+U+rVV10", "program": "dft", "energy_above_hull_meV_per_atom": 135, "band_gap_eV": 0.83, "band_gap_with_spin_orbit_eV": 0.75, "magnetic_order": "antiferromagnetic"}, "notes_on_the_results": {"notes": ["The gap with spin–orbit coupling is HSE06's, less the 0.08 eV that the coupling takes from the gap in r²SCAN+U+rVV10 on this structure."]}, "run_times": {"this_property": ["HSE06 single point with band energies (12 atoms, 24 k-points, bands at 6 k-points, spin-polarised): 48 s on 16 vCPUs (AMD EPYC)."]}}